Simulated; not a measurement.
{"material": "A free film of monoclinic (P2₁/c) Hf0.5Zr0.5O2 with (-101) faces, 8 layers of cations thick, in a 1×2 cell, at its crystal's own lattice, bare", "series": ["A free film of monoclinic (P2₁/c) Hf0.5Zr0.5O2 with (-101) faces, 8 layers of cations thick, at its crystal's own lattice, bare. What changes is the cell, in which a larger one allows more reconstructions.", "A free film of a compound in the phase monoclinic (P2₁/c) with (-101) faces, 8 layers of cations thick, in a 1×2 cell, at its crystal's own lattice, bare. What changes is the compound."], "method": "Plane-wave PAW DFT in VASP 6.6.1, with static nuclei and a 600 eV cutoff, on a neutral periodic film of Zr16Hf16O64 with 14 Å of vacuum and a dipole correction. It was cut from the crystal's r²SCAN+rVV10 structure (indexed on a cell of 5.107, 5.209 and 5.268 Å at 90.0°, 99.2° and 90.0°), with a face of 5.209 × 13.452 Å at 90.0°. Hf and Zr fill alternate planes, which cross the film. Energies are on a 2×1 k-mesh that is shifted off Γ. Levels are on a 2×1 one with Γ, which can miss a band's edge, and so are HSE06's energies, as differences from r²SCAN+rVV10's. One-shot HSE06 is HSE06's energy and levels on r²SCAN+rVV10's orbitals, without self-consistency. There is no vibrational energy, substrate or electrode. The learned potential PET-MAD, with an electrostatic term of ours, relaxed 606 arrangements of a face on 2 cuts of the crystal, with the inside held, and then 35 whole films. It also relaxed 5 starts made from the forms that like films take at another thickness or strain, in a smaller cell or in a like compound, or from its own with Hf and Zr exchanged. With steps from PET-MAD, r²SCAN+rVV10 relaxed 7 structures, and this is the lowest that keeps the phase. The others ended +0.07, +0.07, +0.12, +0.31, +0.36 and +0.52 eV from it. No larger cell was searched, and no other phase unless this film or a like one fell into it. Every atom was free, with no symmetry. The other functionals' values are single points on that structure and on its crystal's. By our own marks, a film keeps its phase if at most a twentieth of its middle layers' bonds break, as few are new, and as vectors they lie within 0.42 Å of the crystal's on average. A bond that moves by over 1.2 Å counts as broken.", "known_errors": ["r²SCAN+rVV10's bare surface energies, as means over Wulff shapes, against 17 measured on oxides, nearly all by calorimetry on powders: 28% off on average (our mark is 25%), and 7 are too large in size; the changes between them are 79% off (mark 50%), and 37 of 49 go the right way. This missed our marks. The measurements disagree too: monoclinic ZrO2 has 3.45 J/m² by its heat of solution (Radha et al., 2009), and 1.93 by that of adsorbing water (Drazin and Castro, 2015).", "r²SCAN+rVV10's shifts of the outer atoms, against 18 from diffraction on TiO2, Al2O3, MgO and ZnO: 64% off on average (our mark is 40%), and 12 are too large in size; 16 of 18 have the right sign. This missed our marks.", "The crystals' ionisation energies in HSE06, one-shot or self-consistent, against 9 from photoemission on oxides and GaN: 7% off on average (our mark is 10%), and 3 are too large in size; the changes between them are 71% off (mark 50%), and 24 of 27 go the right way. This missed our marks.", "A search with twice the effort, from another seed, found a lower form, by over 0.02 J/m², in 0 of 40 bare films that keep their phase. The largest gain was 0.00 J/m², or 0% of their mean surface energy.", "The records give the forms so found, but a film with no such start may have missed as much.", "In PBEsol, Quantum ESPRESSO's energies for each area differ from VASP's by 1.1% on average, in 82 of our bare films.", "On average over the 306 of our bare Hf0.5Zr0.5O2 films that had both, one-shot HSE06 differs from self-consistent HSE06 by 0.2% in the energy for each area, +0.05 eV (+0.6%) in the ionisation energy and +0.13 eV (+2.4%) in the gap."], "thickness_at_the_crystal's_density_nm": 1.58, "r²SCAN+rVV10_phase": "Of the 156 bonds that its middle has as cut, it has broken 0, and it has made 0 new. As vectors they lie 0.17 Å from the crystal's. The coordination there is 6.8. So it keeps its phase.", "energies": {"about": "The film's energy over that of its crystal, for the area of its two faces, so it's their mean.", "surface_energy_J_per_m2": {"r²SCAN+rVV10": 1.726, "r²SCAN": 1.527, "PBEsol": 1.403, "LDA": 1.578, "one-shot HSE06": 1.412, "spread_as_percent_of_the_main_value": 19}, "the_compound's_usual_phase": "monoclinic (P2₁/c)", "the_film's_energy_over_that_phase's_crystal_meV_per_cation": {"r²SCAN+rVV10": 471.8, "r²SCAN": 417.5, "PBEsol": 383.4, "LDA": 431.2, "one-shot HSE06": 385.9}}, "r²SCAN+rVV10_stress": {"about": "The film's stress beyond its crystal's, as the mean of its two faces. It's positive where a face would shrink, and x is along the cell's first axis.", "surface_stress_N_per_m": {"xx": -3.59, "yy": 1.72, "xy": 0.0}}, "levels_eV": {"the_top's_vacuum_over_the_bottom's": {"r²SCAN+rVV10": 0.0, "r²SCAN": 0.0, "PBEsol": 0.0, "LDA": 0.0}, "about_the_edges": "Against the vacuum beside each face. The film's own edges are its last filled and first empty levels, wherever in the film they lie. The crystal's edges are those of the bulk, placed by the mean potential at the middle layers' cations, so they leave out surface states and confinement.", "the_film's_own_edges": {"r²SCAN+rVV10": {"top": {"ionisation_energy": 6.74, "electron_affinity": 2.14}, "bottom": {"ionisation_energy": 6.74, "electron_affinity": 2.14}, "gap": 4.6}, "one-shot HSE06": {"top": {"ionisation_energy": 7.49, "electron_affinity": 1.68}, "bottom": {"ionisation_energy": 7.49, "electron_affinity": 1.68}, "gap": 5.81}}, "the_crystal's_edges": {"r²SCAN+rVV10": {"top": {"ionisation_energy": 6.7, "electron_affinity": 2.43}, "bottom": {"ionisation_energy": 6.7, "electron_affinity": 2.43}, "gap": 4.27}, "one-shot HSE06": {"top": {"ionisation_energy": 7.43, "electron_affinity": 1.98}, "bottom": {"ionisation_energy": 7.43, "electron_affinity": 1.98}, "gap": 5.45}}}, "r²SCAN+rVV10_structure": {"about": "Coordinations are Hoppe's effective ones, with their weighted bond lengths. An anion's charge is Bader's, with its hydrogens'. A face's anions are those down to 1.2 Å under its outer layer of cations.", "space_group_within_0.05_A": "P2_1", "its_cut_leaves_two_like_faces": true, "the_crystal": {"coordination": 6.7, "bond_A": 2.134, "bader_charge_e": 2.66, "anions": ["8 O on 3 cations at 2.09 Å, -1.31 e", "8 O on 4 cations at 2.20 Å, -1.36 e"]}, "layers_of_cations_from_the_top": {"coordination": [4.8, 6.8, 6.9, 6.8, 6.8, 6.9, 6.8, 4.8], "bond_A": [2.036, 2.132, 2.154, 2.132, 2.132, 2.154, 2.132, 2.036], "bader_charge_e": [2.58, 2.65, 2.66, 2.67, 2.67, 2.66, 2.65, 2.58]}, "spacings_between_them_A": [1.733, 1.86, 2.009, 1.902, 2.009, 1.86, 1.732], "their_changes_from_the_crystal's_percent": [-12.4, -5.6, 1.6, -3.5, 1.6, -5.6, -12.4], "each_face's_anions_and_any_foreign_ones_inside": {"top": ["2 O on 2 cations at 2.00 Å, -1.29 e", "6 O on 3 cations at 2.10 Å, -1.30 e"], "bottom": ["2 O on 2 cations at 2.00 Å, -1.29 e", "6 O on 3 cations at 2.10 Å, -1.30 e"]}, "cell_A": [[5.209, 0.0, 0.0], [0.0, 13.452, 0.0], [0.0, 0.0, 29.2]], "fractional_positions": {"O": "0.4795 0.2888 0.7595; 0.4795 0.7888 0.7595; 0.7396 0.5624 0.7372; 0.7396 0.0624 0.7372; 0.2643 0.5405 0.7280; 0.2643 0.0405 0.7280; 0.8903 0.4009 0.7023; 0.8903 0.9009 0.7023; 0.7662 0.1998 0.6728; 0.7662 0.6998 0.6728; 0.3978 0.3623 0.6719; 0.3978 0.8623 0.6719; 0.2414 0.6756 0.6650; 0.2415 0.1756 0.6650; 0.6158 0.0390 0.6397; 0.6158 0.5390 0.6397; 0.0925 0.4640 0.6247; 0.0925 0.9640 0.6247; 0.7387 0.3233 0.6038; 0.7387 0.8233 0.6038; 0.2551 0.2896 0.5920; 0.2551 0.7896 0.5920; 0.8490 0.1601 0.5681; 0.8490 0.6601 0.5681; 0.3523 0.0855 0.5661; 0.3523 0.5855 0.5661; 0.7484 0.9549 0.5387; 0.7484 0.4549 0.5387; 0.2349 0.9220 0.5282; 0.2349 0.4220 0.5282; 0.6317 0.7915 0.5011; 0.6317 0.2915 0.5011; 0.1317 0.2100 0.4988; 0.1317 0.7100 0.4988; 0.7349 0.5795 0.4718; 0.7349 0.0795 0.4718; 0.2484 0.0466 0.4612; 0.2484 0.5466 0.4612; 0.8521 0.9161 0.4338; 0.8521 0.4161 0.4338; 0.3488 0.8415 0.4320; 0.3488 0.3415 0.4320; 0.7552 0.7120 0.4080; 0.7552 0.2120 0.4080; 0.2387 0.6783 0.3961; 0.2387 0.1783 0.3961; 0.5925 0.0377 0.3753; 0.5925 0.5377 0.3753; 0.1158 0.9627 0.3603; 0.1158 0.4627 0.3603; 0.7415 0.8261 0.3350; 0.7415 0.3261 0.3350; 0.8977 0.1394 0.3281; 0.8977 0.6394 0.3281; 0.2662 0.8019 0.3272; 0.2662 0.3019 0.3272; 0.3903 0.1008 0.2977; 0.3903 0.6008 0.2977; 0.7642 0.9611 0.2720; 0.7642 0.4611 0.2720; 0.2395 0.9393 0.2628; 0.2395 0.4393 0.2628; 0.9796 0.2128 0.2405; 0.9796 0.7128 0.2405", "Zr": "0.5281 0.4208 0.7278; 0.5281 0.9208 0.7278; 0.9744 0.0529 0.6776; 0.9744 0.5529 0.6776; 0.4518 0.4389 0.5948; 0.4518 0.9389 0.5947; 0.9550 0.8095 0.5406; 0.9550 0.3095 0.5406; 0.4550 0.6919 0.4594; 0.4550 0.1919 0.4594; 0.9518 0.0627 0.4052; 0.9518 0.5627 0.4052; 0.4744 0.9489 0.3224; 0.4744 0.4489 0.3224; 0.0280 0.0808 0.2722; 0.0280 0.5808 0.2722", "Hf": "0.4896 0.1680 0.7210; 0.4896 0.6680 0.7210; 0.0338 0.3134 0.6526; 0.0338 0.8134 0.6526; 0.5359 0.1800 0.6080; 0.5359 0.6800 0.6080; 0.0317 0.0640 0.5245; 0.0317 0.5640 0.5245; 0.5317 0.9375 0.4755; 0.5317 0.4375 0.4755; 0.0359 0.8217 0.3920; 0.0359 0.3217 0.3920; 0.5338 0.6883 0.3474; 0.5338 0.1883 0.3474; 0.9896 0.8336 0.2790; 0.9896 0.3336 0.2790"}}, "run_times": ["a crystal's r²SCAN+rVV10 relaxation in VASP, with steps from PET-MAD, 5 runs (12 to 24 atoms): 246 to 776 s each on 16 vCPUs (AMD EPYC, Intel Xeon).", "a search of the faces with the learned potential PET-MAD, 5 runs (48 to 96 atoms): 167 to 491 s each on 16 vCPUs (AMD EPYC, Intel Xeon).", "a film's r²SCAN+rVV10 relaxation in VASP, with steps from PET-MAD, 6 runs (48 atoms): 436 to 1,293 s each on 16 vCPUs (AMD EPYC, Intel Xeon).", "a film's r²SCAN+rVV10 relaxation in VASP, with steps from PET-MAD, 8 runs (96 atoms): 500 to 2,263 s each on 32 vCPUs (AMD EPYC, Intel Xeon).", "relaxations with the learned potential PET-MAD, 4 runs (48 to 96 atoms): 52 to 58 s each on 8 vCPUs (AMD EPYC, Intel Xeon).", "a film's single points in VASP, in r²SCAN+rVV10, r²SCAN, PBEsol and the LDA, with Bader's charges by critic2 (96 atoms): 2,226 s on 32 vCPUs (AMD EPYC).", "a film's one-shot HSE06 single point in VASP, after one in r²SCAN+rVV10 (96 atoms): 1,586 s on 32 vCPUs (AMD EPYC).", "a crystal's single points in VASP, in r²SCAN+rVV10, r²SCAN, PBEsol and the LDA, with Bader's charges by critic2 (24 atoms): 464 s on 8 vCPUs (AMD EPYC).", "a crystal's one-shot HSE06 single point in VASP, after one in r²SCAN+rVV10 (24 atoms): 126 s on 16 vCPUs (Intel Xeon).", "a crystal's single points in VASP, in r²SCAN+rVV10, r²SCAN, PBEsol and the LDA, with Bader's charges by critic2 (12 atoms): 322 s on 16 vCPUs (AMD EPYC).", "a crystal's one-shot HSE06 single point in VASP, after one in r²SCAN+rVV10 (12 atoms): 210 s on 8 vCPUs (AMD EPYC)."]}